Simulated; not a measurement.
{"formula": "Sc2NiB6", "space_group": "Pbam", "property": "plasma frequency and Fermi velocity", "method": {"name": "r²SCAN", "program": "The DFT code and BoltzTraP2 26.3.1", "known_error": "In our tests on 28 metals, its plasma frequencies missed the measured ones by 13% in the median and were mostly too high, most of all in the magnets Fe and FeSn, at 1.7 and 2.6 times the measured."}, "notes": ["BoltzTraP2 interpolated the bands from 780 irreducible k-points. The sums over the Fermi surface are at 300 K, without spin–orbit coupling. The plasma frequency is Drude's, unscreened. All electrons are taken to have one mean free path λ, which isn't calculated. Correlations that make electrons heavier are left out."], "values": {"plasma_frequency_eV": 2.74, "rms_fermi_velocity_1e5_m_per_s": 2.87, "resistivity_times_mean_free_path_1e-16_ohm_m2": 20.1, "lowest_plasma_frequency_eV": 2.0, "highest_plasma_frequency_eV": 3.68, "resistivity_times_mean_free_path_along_best_axis_1e-16_ohm_m2": 11.9, "resistivity_times_mean_free_path_along_worst_axis_1e-16_ohm_m2": 35.1}, "structure": {"cell": {"a": 8.831, "b": 11.125, "c": 3.353}, "sites": [["Sc", "4g", 0.0555, 0.1291, 0], ["Sc", "4g", 0.1765, 0.4152, 0], ["Ni", "4g", 0.1431, 0.6816, 0], ["B", "4h", 0.0162, 0.2886, 0.5], ["B", "4h", 0.0536, 0.5646, 0.5], ["B", "4h", 0.1024, 0.9729, 0.5], ["B", "4h", 0.135, 0.8189, 0.5], ["B", "4h", 0.203, 0.239, 0.5], ["B", "4h", 0.2499, 0.0804, 0.5]], "relaxed_in": "r²SCAN", "starting_structure": "a calculated one from the Open Quantum Materials Database"}, "ground_state": {"method": "r²SCAN", "program": "dft", "energy_above_hull_meV_per_atom": 0, "magnetic_order": "none"}, "notes_on_the_results": {"notes": ["The plasma frequency is 3.68 eV along c, 2.23 along b and 2.00 along a, with a root mean square of 2.74. On their own k-mesh, these sums have 0.32 states per eV and atom at the Fermi level.", "The resistivity times λ is 11.9 × 10⁻¹⁶ Ω m² along c, 27.2 along b and 35.1 along a, with a harmonic mean of 20.1."]}, "run_times": {"this_property": ["r²SCAN single point with band energies, 7 runs (36 atoms, 144 k-points): from 19 s (bands at 56 k-points) to 69 s (bands at 780 k-points) on 16 vCPUs, summing to 5.1 min.", "BoltzTraP2, band interpolation and Boltzmann transport, 4 runs (36 atoms, 12 bands): from 3 s (56 irreducible k-points) to 6 s (780 irreducible k-points) on 4 vCPUs (Intel Xeon), summing to 15 s.", "Together these used 82 vCPU-minutes."]}}